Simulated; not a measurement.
{"formula": "K2MnCl4F2", "space_group": "C2/m", "property": "relaxed structure and formation energy", "method": {"name": "r²SCAN+U (U = 1.7 eV on Mn)", "program": "dft", "known_error": "On oxides and halides with a U in our tests, it missed measured formation enthalpies by 0.03 eV per atom and volumes by 1% on average. Its competing phases and elements may have used any of our builds. Put on one zero, their energies agreed within 0.13 meV per atom in nine of ten, but about one magnetic run in fifty ended in another state."}, "notes": ["A learned potential took the relaxation's first steps, and DFT finished it. No distortion of lower symmetry was looked for, except any that an order of spins or orbitals brings, so the crystal may be unstable against one.", "The hull is built from a list of measured and predicted phases of these elements, in the same method. Most of those were relaxed by a learned potential and then loosely by DFT, which in a few left the potential's cell as it was.", "The energies of the metals with a U, and of O₂, F₂ and Cl₂, each have a shift that is fitted to measured formation enthalpies.", "In our tests on fluorides of Cr and Co, the method favoured the metal's higher valence by about 0.2 eV per metal atom, which bears on the energy above the hull.", "The formation energy is relative to bcc K, Mn's fitted energy, Cl₂'s fitted energy and F₂'s fitted energy.", "Our list of phases has no other structure of this formula, so none was compared.", "Its gap is called direct or indirect in the zone of the magnetic cell, which is twice as large as the crystal's primitive cell and folds its bands.", "In our tests on five chlorides and bromides, the gap in r²SCAN with a U was up to 1.5 eV too narrow. We have tested no fluoride, whose gap may be several eV too narrow.", "r²SCAN+U can choose the wrong magnetic order, or give one to a crystal that really has none."], "values": {"formation_energy_eV_per_atom": -2.039, "energy_above_hull_meV_per_atom": 21, "band_gap_eV": 1.37, "gap_is_direct": false, "least_direct_gap_eV": 1.38, "density_g_per_cm3": 2.53, "volume_Å3_per_atom": 22.83, "magnetic_order": "antiferromagnetic", "kind_of_order_is_decided_in_this_method": true, "net_moment_μB_per_formula_unit": 0.0, "dimensions_of_bonding": 3, "is_polar": false, "nearest_neighbours_Å": {"Mn–F": 1.81, "Mn–Cl": 2.3, "K–F": 2.74}, "neighbours": {"K": "3 F (1 at 2.74 and 2 at 3.42 Å) and 8 Cl at 3.24 to 3.35 Å [1 more F at 4.11 Å]", "Mn": "2 F at 1.81 Å (180° apart) and 4 Cl at 2.30 Å [MnF₂Cl₄ octahedron]", "Cl": "1 Mn at 2.30 Å and 4 K at 3.24 to 3.35 Å", "F": "1 Mn at 1.81 Å and 3 K (1 at 2.74 and 2 at 3.42 Å)"}, "shortest_distances_of_other_pairs_Å": {"K–Mn": 3.78}, "lowest_mixture_of_other_formulas": [{"formula": "K2MnCl6", "space_group": "Fm-3m", "share_of_atoms": 0.667, "formation_energy_eV_per_atom": -1.623, "structure_is_from": "the Materials Project"}, {"formula": "K2MnF6", "space_group": "P6_3mc", "share_of_atoms": 0.333, "formation_energy_eV_per_atom": -2.936, "structure_is_from": "the Materials Project"}], "energy_above_that_mixture_meV_per_atom": 21}, "structure": {"cell": {"a": 11.303, "b": 6.782, "c": 6.779, "beta": 127.73}, "sites": [["K", "4i", 0.2497, 0, 0.7048], ["Mn", "2a", 0, 0, 0], ["Cl", "8j", 0.0306, 0.2389, 0.7947], ["F", "4i", 0.1982, 0, 0.2543]], "relaxed_in": "r²SCAN+U (U = 1.7 eV on Mn)", "before_relaxation": {"source": "a calculated one from the Alexandria database", "space_group": "C2/m", "cell": {"a": 11.423, "b": 6.919, "c": 6.718, "beta": 125.43}, "sites": [["K", "4i", 0.2534, 0, 0.7103], ["Mn", "2a", 0, 0, 0], ["Cl", "8j", 0.0326, 0.2383, 0.7929], ["F", "4i", 0.1938, 0, 0.25]]}}, "notes_on_the_results": {"notes": ["Occupations of the d shells' natural orbitals, out of 1 for each spin, with U = 1.7 eV on Mn: Mn, majority 1.00, 0.99 × 2, 0.64, 0.46 and minority 0.34, 0.30, 0.11 × 2, 0.09."]}, "run_times": {"relaxation_and_ground_state": ["The learned potential PET-OMat, first guess at the structure, which DFT may not use (9 atoms): 8 s on 4 vCPUs (AMD EPYC).", "r²SCAN+U single point, 12 runs: from 3 s (9 atoms, 3×3×3 k-mesh, light settings) to 27 s (9 atoms, 48 k-points, spin-polarised) on 4 vCPUs, summing to 1.7 min.", "r²SCAN+U single point, 2 runs (spin-polarised): 8 s (9 atoms, 192 k-points) and 16 s (18 atoms, 96 k-points) on 16 vCPUs (AMD EPYC).", "r²SCAN+U relaxation (9 atoms, 48 k-points, spin-polarised, 6 steps): 6 s on 16 vCPUs (Intel Xeon).", "r²SCAN+U single point with band energies, 2 runs (18 atoms, 96 k-points, spin-polarised): 24 s (bands at 47 k-points) and 25 s (bands at 124 k-points) on 16 vCPUs.", "Together these used 29 vCPU-minutes."]}}